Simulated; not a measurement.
{"formula": "SrTaF6", "space_group": "R-3m", "property": "relaxed structure and formation energy", "method": {"name": "r²SCAN", "program": "dft", "known_error": "On oxides and halides in our tests, it missed measured formation enthalpies by 0.07 eV per atom and volumes by 1% on average. Its competing phases and elements may have used any of our builds. Put on one zero, their energies agreed within 0.13 meV per atom in nine of ten, but about one magnetic run in fifty ended in another state."}, "notes": ["The values with spin–orbit coupling rest on a further run, with no atom moved and the spins started along c. All the others leave it out.", "The hull is built from a list of measured and predicted phases of these elements, in the same method. Most of those were relaxed by a learned potential and then loosely by DFT, which in a few left the potential's cell as it was.", "In our tests the cohesive energies of 22 transition metals missed by 0.4 eV per atom on average, and a compound carries its elements' errors in proportion.", "The formation energy is relative to fcc Sr (ferromagnetic in r²SCAN, unlike the real metal; the moments lower that metal by about 8 meV per Sr atom), bcc Ta and F₂ molecules.", "Our list of phases has no other structure of this formula, so none was compared.", "Its gap is called direct or indirect in the zone of the magnetic cell, which is twice as large as the crystal's primitive cell and folds its bands.", "With spin–orbit coupling a gap in r²SCAN is usually too narrow, so it needn't be nearer the real one than the gap without.", "The magnetic orders were compared without spin–orbit coupling, which is strong on Ta, and can change which is lowest.", "r²SCAN can choose the wrong magnetic order, or give one to a crystal that really has none."], "caution": "Some of these results are doubtful; see the notes after them.", "values": {"formation_energy_eV_per_atom": -3.621, "energy_above_hull_meV_per_atom": 143, "cohesive_energy_eV_per_atom": 5.5, "band_gap_eV": 1.03, "gap_is_direct": false, "least_direct_gap_eV": 1.11, "density_g_per_cm3": 3.77, "volume_Å3_per_atom": 21.06, "magnetic_order": "antiferromagnetic", "kind_of_order_is_decided_in_this_method": false, "net_moment_μB_per_formula_unit": 0.0, "formation_energy_with_spin_orbit_eV_per_atom": -3.62, "band_gap_with_spin_orbit_eV": 0.93, "dimensions_of_bonding": 3, "is_polar": false, "nearest_neighbours_Å": {"Ta–F": 1.98, "Sr–F": 2.41}, "neighbours": {"Sr": "6 F at 2.41 Å [SrF₆ octahedron]", "Ta": "6 F at 1.98 Å [TaF₆ octahedron, angles 84 to 96°]", "F": "1 Ta at 1.98 Å and 1 Sr at 2.41 Å"}, "lowest_mixture_of_other_formulas": [{"formula": "SrTaF7", "space_group": "P2_1/m", "share_of_atoms": 0.9, "formation_energy_eV_per_atom": -3.828, "structure_is_from": "the Materials Project"}, {"formula": "SrF2", "space_group": "Fm-3m", "share_of_atoms": 0.075, "formation_energy_eV_per_atom": -4.24, "structure_is_from": "the Materials Project"}, {"formula": "Ta", "space_group": "P-42_1m", "share_of_atoms": 0.025, "formation_energy_eV_per_atom": -0.01, "lies_below_the_elements_reference": true, "structure_is_from": "the Materials Project"}], "energy_above_that_mixture_meV_per_atom": 143}, "structure": {"cell": {"a": 6.412, "c": 14.195}, "sites": [["Sr", "3a", 0, 0, 0], ["Ta", "3b", 0, 0, 0.5], ["F", "18h", 0.1536, 0.8464, 0.5711]], "relaxed_in": "r²SCAN", "before_relaxation": {"source": "a guess, made by putting other elements into a known structure and scaling its cell", "space_group": "Fm-3m", "cell": {"a": 8.847}, "sites": [["Sr", "4a", 0, 0, 0], ["Ta", "4b", 0.5, 0.5, 0.5], ["F", "24e", 0.2503, 0, 0]]}}, "notes_on_the_results": {"notes": ["DFT reaches this structure both by itself and after a learned potential has taken the relaxation's first steps. No distortion of lower symmetry was looked for, except any that an order of spins or orbitals brings, so the crystal may be unstable against one.", "The lowest orders that were compared lie within 1 meV per magnetic atom of each other, so in this method the crystal would order only below about 10 K, if at all, unless other pairs of spins couple more strongly.", "The crystal's relaxation began in space group Fm-3m with 8 atoms in the primitive cell, and didn't keep that symmetry.", "Through its 6 F, Sr shares corners with 6 Ta. Through its 6 F, Ta shares corners with 6 Sr.", "The magnetic order is undecided, since the lowest states are too close to rank with confidence.", "The gap depends on the order: in r²SCAN and on the same k-points, another state, with a net moment of 1.0 μB per formula unit, has a gap that is 0.08 eV narrower.", "The starting structure's symmetry leaves electrons in a partly filled degenerate level, so strains that split it were tried too, and led to this state.", "Without a U, the gap in r²SCAN of a compound with moments on an open d shell can be several times too narrow."]}, "run_times": {"relaxation_and_ground_state": ["The learned potential PET-MAD, first guess at the structure, which DFT may not use (8 atoms): 13 s on 4 vCPUs (AMD EPYC).", "r²SCAN single point, 8 runs (spin-polarised): from 7 s (8 atoms, 5×5×5 k-mesh, light settings) to 51 s (16 atoms, 108 k-points, light settings) on 4 vCPUs (AMD EPYC), summing to 2.1 min.", "r²SCAN relaxation, 3 runs (8 atoms, spin-polarised): from 31 s (5×5×5 k-mesh, 5 steps) to 33 s (6×6×6 k-mesh, 4 steps) on 4 vCPUs (AMD EPYC), summing to 95 s.", "r²SCAN single point, 9 runs: from 7 s (8 atoms, 6×6×6 k-mesh, light settings) to 24 s (16 atoms, 108 k-points, spin-polarised) on 4 vCPUs (AMD EPYC), summing to 2.3 min.", "r²SCAN single point, 3 runs (16 atoms, spin-polarised): from 7 s (64 k-points, light settings) to 13 s (108 k-points) on 16 vCPUs (AMD EPYC), summing to 28 s.", "r²SCAN relaxation, 2 runs (spin-polarised): 11 s (16 atoms, 64 k-points, 5 steps) and 12 s (8 atoms, 5×5×5 k-mesh, 9 steps) on 16 vCPUs (AMD EPYC).", "r²SCAN single point with band energies, 3 runs (16 atoms, spin-polarised): from 8 s (24 k-points, bands at 13 k-points) to 24 s (108 k-points, bands at 78 k-points) on 16 vCPUs (AMD EPYC), summing to 53 s.", "r²SCAN+SOC single point with band energies, 2 runs (16 atoms, 24 k-points): 52 s (bands at 13 k-points) and 13 min (with a search for the band edges over many further k-points) on 16 vCPUs (AMD EPYC).", "Together these used 4.5 vCPU-hours."]}}